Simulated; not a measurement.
{"formula": "C16H17NO5S", "space_group": "P-1", "property": "relaxed structure and formation energy", "method": {"name": "r²SCAN+rVV10", "program": "dft", "known_error": "On molecular and organic crystals with hydrogen in our tests, none with a Hubbard U, it put 14 formation energies 0.1 eV per atom below their measured enthalpies, and made volumes 5% too small, on average. Its competing phases and elements may have used any of our builds. Put on one zero, their energies agreed within 0.13 meV per atom in nine of ten, but about one magnetic run in fifty ended in another state."}, "notes": ["The hull is built from a list of measured and predicted phases of these elements, in the same method. Most of those were relaxed by a learned potential and then loosely by DFT, which in a few left the potential's cell as it was.", "The formation energy leaves out zero-point energy, which matters with so much hydrogen.", "The cohesive energy is relative to free atoms, and not to free molecules.", "An organic compound can lie far above the hull and still keep, since its bonds change only over high barriers.", "The groups are judged by their atoms' distances, and leave out bonds to metals.", "A label such as C1 counts that element's sites, in the structure's order.", "The formation energy is relative to graphite, H₂ molecules, O₂ molecules, N₂ molecules and orthorhombic S₈.", "Our list of phases has no other structure of this formula, so none was compared.", "In a crystal of molecules, the gap in r²SCAN+rVV10 was typically 35 to 45% narrower than by G₀W₀ in our tests."], "caution": "Some of these results are doubtful; see the notes after them.", "values": {"formation_energy_eV_per_atom": -0.217, "energy_above_hull_meV_per_atom": 260, "cohesive_energy_eV_per_atom": 4.85, "band_gap_eV": 2.22, "gap_is_direct": false, "least_direct_gap_eV": 2.26, "density_g_per_cm3": 1.43, "volume_Å3_per_atom": 9.73, "magnetic_order": "none", "covalent_groups_of_non_metals_per_formula_unit": {"C16H17NO5S": 1}, "dimensions_of_bonding": 0, "is_polar": false, "nearest_neighbours_Å": {"C–H": 1.08, "C–N": 1.16, "C–O": 1.21, "C–C": 1.34, "O–S": 1.48}, "neighbours": {"C1 and C12": "2 C at 1.34 to 1.41 Å (122 to 126° apart) and 1 S at 1.79 to 1.84 Å", "C2, C3, C4 and C10": "1 H at 1.08 Å and 2 C at 1.39 to 1.40 Å (C–C–C 119 to 121°)", "C5, C15 and C16": "3 H at 1.09 to 1.10 Å and 1 C at 1.50 Å", "C6 and C13": "2 H at 1.09 Å (108 to 110° apart), 1 O at 1.46 to 1.47 Å and 1 C at 1.50 Å (O–C–C 106 to 107°)", "C7 and C9": "2 O at 1.21 to 1.33 Å (125 to 127° apart) and 1 C at 1.49 to 1.50 Å", "C8 and C11": "3 C at 1.34 to 1.50 Å", "C14": "1 N at 1.16 Å and 1 C at 1.41 Å (N–C–C 172°)", "H1, H2, H3, H4, H5, H6, H7, H8, H9, H10, H11, H12, H13, H14, H15, H16 and H17": "1 C at 1.08 to 1.10 Å", "O1 and O4": "1 C at 1.21 Å", "O2 and O3": "2 C at 1.31 to 1.47 Å (116 to 119° apart)", "O5": "1 S at 1.48 Å", "N": "1 C at 1.16 Å", "S": "1 O at 1.48 Å and 2 C at 1.79 and 1.84 Å"}, "lowest_mixture_of_other_formulas": [{"formula": "C", "share_of_atoms": 0.381}, {"formula": "H2O", "space_group": "R-3", "share_of_atoms": 0.375, "formation_energy_eV_per_atom": -1.067, "structure_is_from": "the Materials Project"}, {"formula": "(NH4)2S", "space_group": "Fm-3m", "share_of_atoms": 0.103, "formation_energy_eV_per_atom": -0.377, "structure_is_from": "OQMD"}, {"formula": "CH4", "space_group": "I-43m", "share_of_atoms": 0.094, "formation_energy_eV_per_atom": -0.258, "structure_is_from": "the Materials Project"}, {"formula": "(NH4)2S5", "space_group": "P2_1/c", "share_of_atoms": 0.047, "formation_energy_eV_per_atom": -0.3, "structure_is_from": "the Materials Project"}], "energy_above_that_mixture_meV_per_atom": 260}, "structure": {"cell": {"a": 8.055, "b": 8.479, "c": 12.553, "alpha": 101.74, "beta": 105.89, "gamma": 101.29}, "sites": [["C", "2i", 0.0185, 0.1817, 0.1133], ["C", "2i", 0.018, 0.2561, 0.0243], ["C", "2i", 0.1414, 0.7181, 0.0373], ["C", "2i", 0.1363, 0.8706, 0.8602], ["C", "2i", 0.1197, 0.381, 0.7706], ["C", "2i", 0.2071, 0.4744, 0.7018], ["C", "2i", 0.1801, 0.1017, 0.4248], ["C", "2i", 0.2349, 0.279, 0.4196], ["C", "2i", 0.2599, 0.4143, 0.524], ["C", "2i", 0.2936, 0.8418, 0.9216], ["C", "2i", 0.2978, 0.7633, 0.0097], ["C", "2i", 0.2544, 0.316, 0.324], ["C", "2i", 0.2869, 0.907, 0.5218], ["C", "2i", 0.3058, 0.4784, 0.3116], ["C", "2i", 0.3783, 0.946, 0.6494], ["C", "2i", 0.4649, 0.7231, 0.0712], ["H", "2i", -0.0202, 0.3166, 0.722], ["H", "2i", 0.1451, 0.6597, 0.1069], ["H", "2i", 0.1391, 0.5665, 0.675], ["H", "2i", 0.1321, 0.9296, 0.7908], ["H", "2i", 0.1257, 0.4704, 0.8486], ["H", "2i", 0.1432, 0.8518, 0.4961], ["H", "2i", 0.1407, 0.293, 0.005], ["H", "2i", 0.1885, 0.2885, 0.7948], ["H", "2i", 0.3484, 0.5386, 0.7477], ["H", "2i", 0.3135, 0.0243, 0.6952], ["H", "2i", 0.3698, 0.8304, 0.6753], ["H", "2i", 0.346, 0.8286, 0.4716], ["H", "2i", 0.4144, 0.8774, 0.9], ["H", "2i", 0.4437, 0.5874, 0.0536], ["H", "2i", 0.4998, 0.7699, 0.1642], ["H", "2i", 0.5192, 1.0128, 0.673], ["H", "2i", 0.4238, 0.2262, 0.9564], ["O", "2i", 0.0308, 0.0107, 0.3742], ["O", "2i", 0.1958, 0.3522, 0.5979], ["O", "2i", 0.3159, 0.0671, 0.4931], ["O", "2i", 0.3257, 0.5608, 0.5366], ["O", "2i", 0.3625, 0.2127, 0.1458], ["N", "2i", 0.3477, 0.6025, 0.2885], ["S", "2i", 0.2233, 0.1496, 0.1948]], "relaxed_in": "r²SCAN+rVV10", "before_relaxation": {"source": "a measured one from the Crystallography Open Database", "space_group": "P-1", "cell": {"a": 8.167, "b": 8.666, "c": 13.004, "alpha": 104.01, "beta": 103.11, "gamma": 98.4}, "sites": [["C", "2i", 0.0531, 0.1851, 0.1183], ["C", "2i", 0.0547, 0.2569, 0.0346], ["C", "2i", 0.0984, 0.722, 0.026], ["C", "2i", 0.1006, 0.8699, 0.8597], ["C", "2i", 0.1605, 0.3877, 0.7647], ["C", "2i", 0.1877, 0.4777, 0.6883], ["C", "2i", 0.1949, 0.1093, 0.4182], ["C", "2i", 0.2387, 0.2831, 0.4133], ["C", "2i", 0.2503, 0.4181, 0.5148], ["C", "2i", 0.2517, 0.8455, 0.9196], ["C", "2i", 0.2529, 0.7704, 0.0034], ["C", "2i", 0.262, 0.3155, 0.3222], ["C", "2i", 0.2809, 0.9244, 0.5178], ["C", "2i", 0.3033, 0.477, 0.3097], ["C", "2i", 0.3605, 0.9578, 0.6399], ["C", "2i", 0.4191, 0.7417, 0.0657], ["H", "2i", 0.0534, 0.3094, 0.7341], ["H", "2i", 0.0984, 0.6731, 0.0848], ["H", "2i", 0.0993, 0.5384, 0.6763], ["H", "2i", 0.101, 0.9242, 0.8036], ["H", "2i", 0.1577, 0.4605, 0.8326], ["H", "2i", 0.16, 0.8783, 0.4986], ["H", "2i", 0.1611, 0.292, 0.0189], ["H", "2i", 0.2517, 0.3309, 0.7794], ["H", "2i", 0.2972, 0.5525, 0.7175], ["H", "2i", 0.3165, 0.0427, 0.6803], ["H", "2i", 0.3337, 0.8608, 0.6615], ["H", "2i", 0.3348, 0.8503, 0.4762], ["H", "2i", 0.3577, 0.8801, 0.9033], ["H", "2i", 0.3984, 0.6349, 0.0756], ["H", "2i", 0.4564, 0.8191, 0.1375], ["H", "2i", 0.483, 0.9928, 0.6569], ["H", "2i", 0.4948, 0.2482, 0.9731], ["O", "2i", 0.0718, 0.0137, 0.358], ["O", "2i", 0.1817, 0.3606, 0.5837], ["O", "2i", 0.3092, 0.0831, 0.4954], ["O", "2i", 0.3157, 0.5563, 0.5294], ["O", "2i", 0.3905, 0.2208, 0.1537], ["N", "2i", 0.3333, 0.5974, 0.2904], ["S", "2i", 0.2517, 0.1554, 0.1975]]}}, "measured": ["Measured at an unlisted temperature: a = 8.167 Å, b = 8.666 Å, c = 13.004 Å, α = 104.01°, β = 103.11° and γ = 98.40° (Toscano et al., Acta Crystallographica C, 2001; COD 2012287). The relaxed volume is 8.4% smaller. In the measured cell, the relaxed fractional coordinates put the farthest atom 0.70 Å from its measured place. One C atom's nearest N in the measured crystal lies at 1.14 Å, and in the relaxed one those two lie 1.16 Å apart. Either the calculation or the measurement may be at fault, since published coordinates are often much less sure than the cell."], "notes_on_the_results": {"notes": ["DFT reaches this structure both by itself and after a learned potential has taken the relaxation's first steps. No distortion of lower symmetry was looked for, except any that an order of spins or orbitals brings, so the crystal may be unstable against one.", "The crystal's relaxation moved far from the starting structure.", "Its volume ends 8% smaller than in the measured structure from which it began. The calculation leaves out thermal and zero-point expansion.", "The strongest bonds, judged by their lengths, form separate C₁₆H₁₇O₅NS groups, and the shortest contact between those is H–H at 2.17 Å. Between atoms other than H it is C–O at 3.05 Å.", "No moments survive from a start with parallel spins.", "The band gap is indirect, from Γ to the zone-boundary point k = (0, 0.5, −0.5). The least direct gap lies at the zone-boundary point k = (0, 0, 0.5). Here k is in the reciprocal axes of the conventional cell."]}, "run_times": {"relaxation_and_ground_state": ["The learned potential PET-MAD, first guess at the structure, which DFT may not use (80 atoms): 62 s on 4 vCPUs (AMD EPYC).", "r²SCAN+rVV10 single point, 2 runs (80 atoms, 12 k-points, spin-polarised): 14 to 16 s each on 16 vCPUs (AMD EPYC).", "r²SCAN+rVV10 relaxation, 5 runs (80 atoms): from 9 s (12 k-points, 2 steps) to 71 s (12 k-points, 19 steps) on 16 vCPUs, summing to 3.7 min.", "r²SCAN+rVV10 single point with band energies, 2 runs (80 atoms, 18 k-points): 28 s (bands at 74 k-points) and 35 s (bands at 95 k-points) on 16 vCPUs (AMD EPYC).", "Together these used 88 vCPU-minutes."]}}